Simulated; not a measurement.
{"formula": "InTe", "space_group": "R3m", "property": "spin–orbit splittings at the band edges", "method": {"name": "r²SCAN with spin–orbit coupling", "program": "dft", "known_error": "In our tests on 11 semiconductors with no atom heavier than tellurium, r²SCAN's split-off energies were typically 5% under the measured ones (in Carrier and Wei, arXiv:cond-mat/0403409), while its gaps are usually too narrow, and its spin splittings have had only one test against measurement (Sakano et al., arXiv:1205.3005)."}, "notes": ["The bands, and so the gap, were made self-consistent with spin–orbit coupling, with no atom moved.", "Coordinates of k are in the reciprocal axes of the conventional cell.", "The remaining notes are on the crystal's structure and ground state.", "Without spin–orbit coupling, a narrow gap in r²SCAN+rVV10 of a compound of Sb, Te, Hg or Tl can be too wide as well as too narrow."], "values": {"r²SCAN_gap_without_the_coupling_eV": 0.75, "r²SCAN_gap_with_the_coupling_eV": 0.65, "valence_top_at": "zone-boundary point k = (0, 0, 1.5)", "conduction_bottom_at": "near k = (0.01, 0.49, 1.01)", "valence_spin_splitting_meV": 0, "valence_spin_splitting_coefficient_α_eV_Å": 0.15, "conduction_spin_splitting_meV": 17, "conduction_spin_splitting_coefficient_α_eV_Å": 0.68}, "measured": ["Measured on InTe (tetragonal TlSe-type, I4/mcm): band gap 0.4 eV (77 K, scanning tunnelling spectroscopy).", "Measured on InTe (I4/mcm): band gap 0.22 eV (polycrystal, optical absorption)."], "structure": {"cell": {"a": 4.312, "c": 26.659}, "sites": [["In", "3a", 0, 0, 0], ["In", "3a", 0, 0, 0.1042], ["Te", "3a", 0, 0, 0.2816], ["Te", "3a", 0, 0, 0.4894]], "relaxed_in": "r²SCAN+rVV10", "starting_structure": "a calculated one from the Open Quantum Materials Database"}, "ground_state": {"method": "r²SCAN+rVV10", "program": "dft", "energy_above_hull_meV_per_atom": 0, "magnetic_order": "none"}, "notes_on_the_results": {"notes": ["Without the coupling, neither edge is a threefold level that lies clear of the other bands, so no split-off energy is given.", "Spins at the valence edge: the band's two branches lie within 1 meV of each other. Near the zone-boundary point k = (0, 0, 1.5) they part by 2αk, with a linear coefficient α of 0.15 eV Å across [0 0 1] and next to nothing along it. The spins circle round the point at right angles to k, in Rashba's pattern. Their component along any one axis makes up at most 50% of their squared length, with each direction of k weighted by its splitting squared. Rashba's pattern makes up 100% of the spins' squared length, with the same weights.", "Spins at the conduction edge: the band's two branches lie 17 meV apart. The edge lies 0.013 Å⁻¹ from the zone-boundary point k = (0, 0.5, 1), where time reversal makes them meet, and 5.3 meV lower than the band there. Near that point they part by 2αk, with a linear coefficient α of 0.68 eV Å along [1 0 0] and next to nothing across it. The spins keep mostly to one axis, roughly along [1 3 1]. Their component along it makes up 100% of their squared length, with each direction of k weighted by its splitting squared. The points that are equivalent to it, or nearly, have other axes, and over them all the share is 86%. Rashba's pattern makes up 50% of the spins' squared length, with the same weights."]}, "run_times": {"this_property": ["r²SCAN single point, 2 runs (4 atoms): 6 s (81 k-points) and 9 s (338 k-points) on 4 vCPUs (AMD EPYC).", "r²SCAN single point with band energies, 2 runs (4 atoms, 196 k-points): 8 s (bands at 9 k-points) and 13 s (bands at 88 k-points) on 4 vCPUs (AMD EPYC).", "r²SCAN+SOC single point with band energies (4 atoms, 100 k-points, with a search for the band edges over many further k-points): 11 s on 16 vCPUs (AMD EPYC).", "Together these used 5.3 vCPU-minutes."]}}